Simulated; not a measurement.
{"formula": "Pd2Se3", "space_group": "Pmmn", "property": "electric field gradients and quadrupole couplings", "method": {"name": "r²SCAN+rVV10", "program": "dft", "known_error": "In our tests on 74 crystals, 83 quadrupole couplings of various elements lay typically 10% from the measured ones, and within 25% four times in five, though small ones can be far off."}, "notes": ["The gradients are for atoms at rest. Vzz is the tensor's principal value of largest size. A site's number counts its element's sites in the structure's order."], "caution": "The crystal's structure or ground state is in some doubt; see the notes after the results.", "values": {"sites": {"Pd": {"Vzz_1e21_V_per_m2": null}, "Se1": {"Vzz_1e21_V_per_m2": -11.0, "asymmetry": 0.61, "Vzz_axis": "along c"}, "Se2": {"Vzz_1e21_V_per_m2": 37.7, "asymmetry": 0.24, "Vzz_axis": "towards a neighbouring Se"}}}, "structure": {"origin_choice": 2, "cell": {"a": 5.894, "b": 5.995, "c": 6.701}, "sites": [["Pd", "4c", 0, 0, 0], ["Se", "2a", 0.25, 0.25, 0.2043], ["Se", "4e", 0.25, 0.0516, 0.7129]], "relaxed_in": "r²SCAN+rVV10", "starting_structure": "a calculated one from the Open Quantum Materials Database"}, "ground_state": {"method": "r²SCAN+rVV10", "program": "dft", "energy_above_hull_meV_per_atom": 35, "magnetic_order": "none"}, "notes_on_the_results": {"notes": ["In 10²¹ V/m², Vzz comes out as −8.37 (asymmetry 0.62) at Pd. That isn't given as a value, since it's what is left of large parts that cancel, on which our codes have disagreed.", "By Löwdin's projections, Se1's p orbital along the axis of Vzz holds 1.53 electrons, and the two across it 1.42 each on average; Se2's p orbital along the axis of Vzz holds 1.08 electrons, and the two across it 1.54 each on average. These counts move charge from anions to cations, so they compare only between sites with like neighbours, and to about 0.03 electron. In our tests such counts followed large changes of a gradient, but not always those of about 10%.", "The remaining notes are on the crystal's structure and ground state.", "In r²SCAN+rVV10, a gap as narrow as this crystal's is often half the real one, or less."]}, "run_times": {"this_property": ["r²SCAN+rVV10 single point with electric field gradients (10 atoms, 180 k-points): 18 s on 4 vCPUs (AMD EPYC).", "r²SCAN+rVV10 single point (10 atoms, 180 k-points): 26 s on 4 vCPUs (AMD EPYC).", "Together these used 2.9 vCPU-minutes."]}}